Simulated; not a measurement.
{"formula": "C14H24Cu2O18", "space_group": "P-1", "property": "band gap", "method": {"name": "HSE06, without phonons or spin–orbit coupling", "program": "dft", "known_error": "In our tests on nine magnetic oxides of copper, HSE06's gap was always wider than the measured one, by 1.4 eV on average."}, "notes": ["The least direct gap is taken within one spin.", "Excitations within a partly filled d shell can absorb light far below this gap.", "Coordinates of k are in the reciprocal axes of the conventional cell.", "The remaining notes are on the crystal's structure and ground state.", "r²SCAN binds monovalent Cu in oxides too weakly against divalent Cu and the metal, by about 0.1 eV for each Cu atom in our test against measurement. So it makes Cu₂O unstable against CuO and Cu, though the real one is stable.", "r²SCAN+rVV10 can choose the wrong magnetic order, or give one to a crystal that really has none."], "caution": "The crystal's structure or ground state is in some doubt; see the notes after the results.", "values": {"band_gap_eV": 3.51, "gap_type": "between opposite spins", "valence_top_at": "zone-boundary point k = (0.5, 0, 0.5)", "conduction_bottom_at": "zone-boundary point k = (0, 0, 0.5)", "least_direct_gap_eV": 3.6, "least_direct_gap_at": "zone-boundary point k = (0.5, 0, 0.5)", "sizes_of_the_largest_moments_within_atomic_spheres_μB": {"Cu": 0.78}}, "structure": {"cell": {"a": 6.442, "b": 9.152, "c": 10.871, "alpha": 62.64, "beta": 73.36, "gamma": 65.07}, "sites": [["Cu", "2i", 0.0615, 0.2716, 0.0782], ["H", "2i", 0.0855, 0.9616, 0.7306], ["H", "2i", 0.176, 0.9625, 0.2168], ["H", "2i", 0.2402, 0.1186, 0.7502], ["H", "2i", 0.2705, 0.6254, 0.6642], ["H", "2i", 0.3097, 0.6301, 0.012], ["H", "2i", 0.3516, 0.1237, 0.5979], ["H", "2i", 0.3714, 0.5759, 0.8852], ["H", "2i", 0.3861, 0.3286, 0.3398], ["H", "2i", 0.3677, 0.7483, 0.411], ["H", "2i", 0.4665, 0.112, 0.161], ["H", "2i", 0.491, 0.1887, 0.9933], ["H", "2i", 0.5223, 0.1352, 0.3672], ["C", "2i", 0.0262, 0.5377, 0.4259], ["C", "2i", 0.0834, 0.3809, 0.8101], ["C", "2i", 0.0767, 0.4889, 0.6586], ["C", "2i", 0.1817, 0.6334, 0.3695], ["C", "2i", 0.1989, 0.6021, 0.599], ["C", "2i", 0.2531, 0.6731, 0.4546], ["C", "2i", 0.3039, 0.669, 0.2246], ["O", "2i", 0.0725, 0.4538, 0.8891], ["O", "2i", 0.061, 0.0602, 0.2445], ["O", "2i", 0.1091, 0.2221, 0.8568], ["O", "2i", 0.2682, 0.669, 0.9182], ["O", "2i", 0.3264, 0.0446, 0.6952], ["O", "2i", 0.4471, 0.2157, 0.414], ["O", "2i", 0.3898, 0.2023, 0.079], ["O", "2i", 0.3671, 0.5482, 0.1804], ["O", "2i", 0.3505, 0.8079, 0.1584]], "relaxed_in": "r²SCAN+rVV10", "starting_structure": "a measured one from the Crystallography Open Database"}, "ground_state": {"method": "r²SCAN+rVV10", "program": "dft", "energy_above_hull_meV_per_atom": 106, "band_gap_eV": 1.83, "magnetic_order": "ferromagnetic", "kind_of_order_is_decided_in_this_method": false}, "notes_on_the_results": {"notes": ["The valence top is in the majority spin, and the conduction bottom in the other.", "The remaining notes are on the crystal's structure and ground state.", "The crystal's relaxation moved far from the starting structure.", "Its volume ends 9% smaller and its cell's b ends 13% longer than in the measured structure from which it began. The calculation leaves out thermal and zero-point expansion.", "The magnetic order is undecided, since the lowest states are too close to rank with confidence.", "The gap depends on the order: in r²SCAN+rVV10 and on the same k-points, another state, with opposed spins and no net moment, has a gap that is 0.07 eV wider."]}, "run_times": {"this_property": ["HSE06 single point with band energies (58 atoms, 18 k-points, bands at 6 k-points, spin-polarised): 75 s on 32 vCPUs (AMD EPYC)."]}}